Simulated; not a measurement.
{"formula": "Ca", "space_group": "R-3m", "property": "Bader charges", "method": {"name": "r²SCAN, with Bader's analysis of the density", "program": "our DFT code", "known_error": "In our tests on over 100 crystals, our DFT code's and VASP's mean charges of an element differed by 0.01 e in the median, and by about 0.3 e at most, in perchlorates, where our DFT code's match a calculation with all the electrons."}, "notes": ["A Bader charge is not an oxidation state: in a salt it's usually smaller, and in an alloy it also counts how the atoms share the space.", "Our own script averages the atoms' charges, and gives any maximum of the density on a bond between two like atoms of a non-metal or metalloid to those atoms.", "Electrons between the atoms, as in an electride, count as an atom's unless the density has a maximum there."], "caution": "Some of these results are doubtful; see the notes after them.", "values": {"mean_charges_e": {"Ca": null}, "mean_basin_volumes_Å3": {"Ca": 37.5}, "electrons_outside_the_atoms_per_formula_unit": null}, "structure": {"cell": {"a": 3.936, "c": 38.741}, "sites": [["Ca", "6c", 0, 0, 0.1248], ["Ca", "6c", 0, 0, 0.2918]], "relaxed_in": "r²SCAN", "starting_structure": "a calculated one from the Alexandria database"}, "ground_state": {"method": "r²SCAN", "program": "our DFT code", "energy_above_hull_meV_per_atom": 3, "magnetic_order": "none"}, "notes_on_the_results": {"notes": ["The density has maxima away from the nuclei, whose 0.31 electrons per formula unit belong to no atom.", "Some are so faint that a small change of the density could remove them. Ca has +0.31 e with them and about +0.00 without, so its charge is not settled.", "The basins leave out 13% of the cell, where the density is under 0.001 electrons per bohr³ or belongs to no atom.", "The remaining notes are on the crystal's structure and ground state.", "r²SCAN puts another form of this element lower, and its energy above the hull is measured from that."]}, "run_times": {"this_property": ["Our DFT code, r²SCAN single point with Bader charges (4 atoms, 1,568 k-points): 27 s on 4 vCPUs (Intel Xeon)."]}}